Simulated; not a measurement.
{"formula": "Bi2Ti4O11", "space_group": "C2/m", "property": "a calculation that gave no result", "of": {"calculation": "a search for hops corrected by DFT", "settings": {"ion": "Bi", "by": "vacancy", "directions": 1}}, "method": {"name": "a search for hops corrected by DFT, for the crystal as relaxed in r²SCAN", "program": "UPET 0.3.1, and the DFT code"}, "structure": {"cell": {"a": 14.723, "b": 3.777, "c": 10.164, "beta": 132.79}, "sites": [["Bi", "4i", 0.3898, 0, 0.1404], ["Ti", "4i", 0.1191, 0, 0.5331], ["Ti", "4i", 0.1618, 0, 0.2183], ["O", "2a", 0, 0, 0], ["O", "4i", 0.0633, 0, 0.6683], ["O", "4i", 0.1255, 0, 0.3551], ["O", "4i", 0.2094, 0, 0.0501], ["O", "4i", 0.2994, 0, 0.7601], ["O", "4i", 0.3547, 0, 0.4291]], "relaxed_in": "r²SCAN", "starting_structure": "a calculated one from the Materials Project"}, "ground_state": {"method": "r²SCAN", "program": "dft", "energy_above_hull_meV_per_atom": 0, "magnetic_order": "none"}, "notes_on_the_results": {"notes": ["No barrier is given for Bi by vacancies, since DFT didn't settle the vacancy in 10 steps from the learned potential's structure. The search ran in the learned potential PET-OMat, in a supercell of 51 atoms that repeats every 9.3 Å, with the crystal's lattice held. The vacancy is made by removing Bi³⁺, against a uniform background charge. A real vacancy may take a lower charge than that. As the potential relaxes it in this supercell, without DFT, the vacancy can rest in several forms. The lowest turned up only along one of the paths, and is on a single site (1 atom of O has moved 1.2 Å). Another, which is 0.65 eV higher, is on a single site. In r²SCAN, the plain vacancy is the lowest, and the form that turned up along a path is 0.16 eV higher. As DFT relaxed the form that turned up along a path, an atom moved 1.2 Å, so its energy may be another form's. Energies are counted from the vacancy's lowest form, and the potential's values, in the same supercell, are in brackets. Those come from structures that the potential relaxed and DFT didn't. The hop calculated in r²SCAN is one of 3.56 Å along ⟨121⟩, with its saddle at 2.43 eV (1.06). DFT's steps broke off before they had settled the form that is 0.16 eV higher and the saddle at 2.43 eV, so each of those energies is only the last step's, and is no result. The potential's own energies, on structures that it relaxed and DFT didn't, give 1.06 eV in this supercell. Taken as they stand, DFT's give a path along b at 2.43 eV. That figure comes from a run that broke down, so it is no result. Within one search, any second potential only recalculates the energies, with no atom moved, and its figures aren't given here.", "The remaining notes are on the crystal's structure and ground state.", "Without spin–orbit coupling, a wide gap in r²SCAN of an oxide of Bi is typically within about 10% of the measured edge of absorption."]}, "run_times": {"this_calculation": ["The learned potential PET-MAD, relaxations and nudged elastic bands for a vacancy's hops (50 atoms, at least 2 paths, minima and saddles relaxed again with 305 atoms): 3.3 min on 16 vCPUs (Intel Xeon).", "The learned potential PET-OMat, relaxations and nudged elastic bands for a vacancy's hops (50 atoms, at least 4 paths, minima and saddles relaxed again with 305 atoms): 13 min on 16 vCPUs (AMD EPYC).", "The learned potential PET-OMat, finite-difference Hessian to precondition DFT's steps, 3 runs (50 atoms): 19 to 28 s each on 4 vCPUs, summing to 72 s.", "r²SCAN single point, 28 runs (50 atoms, 1 k-point, charged cell): 15 to 23 s each on 4 vCPUs (AMD EPYC), summing to 8.9 min.", "Together these used 4.9 vCPU-hours."]}}